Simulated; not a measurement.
{"material": "amorphous Dy₀.₈Be₀.₂O₁.₄ on 4H-SiC", "family": "amorphous insulators on GaN and silicon carbide", "design": {"channel": "4H-SiC", "host": "Dy", "guest": "Be", "share": 0.2, "nitrogen": 0}, "what": "one cell of amorphous Dy₀.₈Be₀.₂O₁.₄", "formula": "Be9Dy36O63", "method": "Quenched from the melt with the learned potential PET-MAD, which also gave the vibrations, and relaxed with its cell in r²SCAN (our DFT code). The gap with vibrations is from one snapshot, so its difference from the gap at rest is noisy. A gap is at Γ. It passes over one filled level for every 20 anions, and up to as many empty ones that are spread over fewer than ten atoms. The optical permittivity is from r²SCAN in VASP.", "check_against_measurements": {"summary": "Barriers for holes were compared with 18 photoemission values from three groups, mostly of simple oxides on GaN. A change of insulator within one group's values was 0.63 eV off, against 1.03 eV for predicting no change, but among the metal oxides alone it was hardly better than predicting no change. Barriers for electrons failed the same check (1.6 eV off, no better than no change), and oxynitrides, the interface's own dipole and the other properties are unchecked.", "properties": {"barrier for holes": {"bar": "missed, with an error in a change of 0.63 eV, where 0.5 was allowed and predicting no change gives 1.03", "least_change_taken_as_resolved": "0.65 eV"}}, "failed": {"barrier for electrons": "an error in a change of 1.63 eV, against a bar of 0.50 and 1.60 for predicting no change"}}, "known_limit": "Against 12 measured cases on GaN and SiC, ten of this method's conduction edges were within about 0.8 eV, as often high as low. MgO's was about 3 eV too low, and that of an oxide of Al and Ti 1.5 eV too high. So a change in the barrier for electrons between insulators was no better than predicting none. Where our DFT code holds a lanthanide's 4f shell in the core, it uses pslibrary's PAW files with an added f projector. That projector was set by agreement with VASP, so a repeat in VASP isn't wholly independent.", "caveats": ["The learned potential treated Dy as Y. DFT has Dy with its 4f shell in the core, so the edges leave out any 4f levels.", "By our own rule, a cell is partly crystallised if its cations' strongest Bragg peak is over half a perfect crystal's. Glassy ones have 0.15 to 0.4 of it, and some lie between.", "The hybrid's gaps of these glasses can miss those of real films by about 2 eV either way. Silica's is 9.9 eV against a measured 8.9 (Afanas'ev and Stesmans, 2000), and MgO's barriers on GaN are 2.3 eV for holes and 0.1 for electrons, against a measured 1.2 and 2.8 (Supardan and colleagues, 2019)."], "quench_ps": 14.4, "partly_crystallised": false, "density_g_cm3": 7.899, "optical_permittivity_zz": 3.766, "gap_ev": {"r2scan": 4.262, "hse06": 5.257, "dielectric_dependent_pbe0": 6.133, "dielectric_dependent_pbe0_with_vibrations": 5.932}, "cations": {"Be": {"anions_around": 3.556, "median_bond_angstrom": 1.622}, "Dy": {"anions_around": 6.472, "median_bond_angstrom": 2.305}}, "largest_force_left_ev_angstrom": 0.019, "structure_from_learned_potential": {"lattice_angstrom": [[11.368, 0.0, 0.0], [0.0, 11.368, 0.0], [0.0, 0.0, 11.368]], "sites_fractional": [["Be", 0.2437, 0.5708, 0.0306], ["O", 0.0366, 0.5671, 0.7679], ["O", 0.1043, 0.7759, 0.8503], ["Be", 0.6337, 0.2417, 0.5615], ["Dy", 0.6541, 0.1102, 0.2176], ["O", 0.4695, 0.5286, 0.4331], ["O", 0.9078, 0.2456, 0.9729], ["Dy", 0.4516, 0.2965, 0.7521], ["O", 0.8297, 0.5229, 0.6175], ["O", 0.496, 0.4266, 0.8966], ["O", 0.1573, 0.4628, 0.578], ["O", 0.3871, 0.7065, 0.6922], ["O", 0.4898, 0.2466, 0.2478], ["O", 0.5121, 0.1944, 0.596], ["Dy", 0.929, 0.8933, 0.778], ["Be", 0.1613, 0.1141, 0.3709], ["Dy", 0.0667, 0.6347, 0.2797], ["O", 0.5516, 0.0096, 0.0628], ["Be", 0.919, 0.7583, 0.0397], ["Dy", 0.1727, 0.4125, 0.7673], ["O", 0.6128, 0.5869, 0.7321], ["Be", 0.1172, 0.6429, 0.8395], ["Dy", 0.6379, 0.0618, 0.726], ["Dy", 0.4498, 0.8392, 0.046], ["O", 0.0391, 0.4069, 0.2112], ["O", 0.7972, 0.0151, 0.8732], ["O", 0.3434, 0.2025, 0.0501], ["Dy", 0.1668, 0.292, 0.1096], ["O", 0.7492, 0.2358, 0.3233], ["O", 0.8863, 0.437, 0.8697], ["O", 0.1289, 0.1106, 0.0504], ["O", 0.9853, 0.5199, 0.4079], ["Dy", 0.8665, 0.1219, 0.4459], ["Dy", 0.4189, 0.5963, 0.8493], ["O", 0.1871, 0.181, 0.4965], ["Dy", 0.4584, 0.353, 0.0742], ["O", 0.5094, 0.0225, 0.3415], ["O", 0.6722, 0.3505, 0.7789], ["O", 0.0948, 0.3716, 0.9455], ["Dy", 0.8376, 0.3397, 0.6588], ["Be", 0.9777, 0.3231, 0.8791], ["O", 0.8089, 0.4317, 0.1289], ["Be", 0.2825, 0.8694, 0.2727], ["Dy", 0.3736, 0.5924, 0.2458], ["Dy", 0.3592, 0.1003, 0.2216], ["Dy", 0.1731, 0.818, 0.0425], ["O", 0.2269, 0.5438, 0.357], ["Dy", 0.3821, 0.0588, 0.5225], ["O", 0.7267, 0.8983, 0.6878], ["O", 0.0062, 0.2832, 0.7439], ["Dy", 0.9535, 0.0697, 0.9943], ["Dy", 0.1004, 0.1299, 0.6631], ["Dy", 0.6578, 0.5573, 0.5313], ["O", 0.9596, 0.777, 0.4056], ["Dy", 0.314, 0.5781, 0.5483], ["O", 0.9476, 0.2897, 0.4774], ["O", 0.4858, 0.9547, 0.6431], ["O", 0.7672, 0.9569, 0.3679], ["O", 0.2633, 0.2226, 0.766], ["O", 0.3944, 0.78, 0.3024], ["O", 0.0281, 0.0428, 0.3492], ["O", 0.5057, 0.1329, 0.8571], ["O", 0.532, 0.4954, 0.1843], ["O", 0.7438, 0.167, 0.599], ["O", 0.2928, 0.4561, 0.1009], ["O", 0.2634, 0.9933, 0.3687], ["O", 0.9008, 0.742, 0.6662], ["O", 0.1532, 0.8093, 0.2692], ["O", 0.173, 0.7296, 0.568], ["O", 0.2076, 0.2133, 0.2817], ["Dy", 0.5728, 0.8429, 0.3395], ["O", 0.6149, 0.2231, 0.0487], ["Dy", 0.9272, 0.9067, 0.251], ["Dy", 0.7445, 0.3389, 0.9681], ["Dy", 0.8225, 0.6053, 0.8004], ["O", 0.3493, 0.6741, 0.05], ["O", 0.2305, 0.5743, 0.8837], ["Dy", 0.8635, 0.3999, 0.317], ["Dy", 0.8148, 0.8425, 0.525], ["O", 0.9602, 0.9885, 0.5857], ["O", 0.6584, 0.3649, 0.5214], ["O", 0.8944, 0.6706, 0.1409], ["O", 0.1219, 0.6267, 0.082], ["O", 0.688, 0.536, 0.9448], ["O", 0.3599, 0.463, 0.7059], ["O", 0.8459, 0.761, 0.925], ["Dy", 0.7099, 0.8947, 0.9933], ["Dy", 0.2507, 0.8353, 0.7327], ["O", 0.9898, 0.8717, 0.0656], ["O", 0.3089, 0.9005, 0.9093], ["Dy", 0.2612, 0.0898, 0.9136], ["O", 0.5619, 0.8015, 0.8916], ["Dy", 0.5662, 0.7896, 0.6946], ["O", 0.3074, 0.9281, 0.145], ["Dy", 0.0122, 0.6082, 0.5764], ["Dy", 0.6991, 0.5929, 0.1412], ["Dy", 0.1276, 0.3644, 0.4151], ["Be", 0.5477, 0.1228, 0.9847], ["O", 0.0715, 0.0251, 0.8284], ["O", 0.8074, 0.0105, 0.1297], ["O", 0.6398, 0.7514, 0.502], ["O", 0.7177, 0.5259, 0.3384], ["Be", 0.6203, 0.4764, 0.8305], ["Dy", 0.5734, 0.3843, 0.3444], ["O", 0.2265, 0.9778, 0.6146], ["Dy", 0.9757, 0.4926, 0.0463], ["Dy", 0.1181, 0.8897, 0.4655], ["O", 0.6245, 0.7816, 0.1575]]}, "structure_after_r2scan": {"lattice_angstrom": [[11.34, 0.107, 0.01], [0.107, 11.452, 0.084], [0.01, 0.084, 11.234]], "sites_fractional": [["Be", 0.2432, 0.5707, 0.0296], ["O", 0.0329, 0.5676, 0.7701], ["O", 0.1042, 0.7745, 0.8491], ["Be", 0.6375, 0.2426, 0.567], ["Dy", 0.6563, 0.1075, 0.2259], ["O", 0.468, 0.5276, 0.4325], ["O", 0.9082, 0.2444, 0.9717], ["Dy", 0.4524, 0.2946, 0.7537], ["O", 0.8284, 0.5242, 0.6161], ["O", 0.4952, 0.4236, 0.8976], ["O", 0.1564, 0.4649, 0.5762], ["O", 0.3884, 0.7068, 0.689], ["O", 0.4898, 0.2436, 0.2521], ["O", 0.5154, 0.1944, 0.597], ["Dy", 0.9279, 0.891, 0.7746], ["Be", 0.1649, 0.1164, 0.3718], ["Dy", 0.0623, 0.6407, 0.2781], ["O", 0.5501, 0.0094, 0.0722], ["Be", 0.9196, 0.7544, 0.0395], ["Dy", 0.1711, 0.4114, 0.7659], ["O", 0.6101, 0.5872, 0.7345], ["Be", 0.1153, 0.642, 0.8391], ["Dy", 0.6373, 0.0583, 0.7292], ["Dy", 0.4523, 0.8394, 0.0402], ["O", 0.04, 0.4042, 0.2118], ["O", 0.7973, 0.0129, 0.8702], ["O", 0.3443, 0.202, 0.0486], ["Dy", 0.1677, 0.289, 0.1076], ["O", 0.7464, 0.2386, 0.3282], ["O", 0.8829, 0.4345, 0.8663], ["O", 0.1303, 0.1087, 0.0486], ["O", 0.9845, 0.5208, 0.4057], ["Dy", 0.8669, 0.1239, 0.4512], ["Dy", 0.4149, 0.5898, 0.8446], ["O", 0.1943, 0.1828, 0.4971], ["Dy", 0.4583, 0.3505, 0.0773], ["O", 0.508, 0.0188, 0.3463], ["O", 0.6708, 0.3503, 0.781], ["O", 0.0926, 0.3719, 0.9454], ["Dy", 0.8365, 0.3419, 0.6639], ["Be", 0.977, 0.3237, 0.879], ["O", 0.8109, 0.4304, 0.1303], ["Be", 0.2797, 0.8716, 0.2712], ["Dy", 0.3733, 0.5911, 0.2437], ["Dy", 0.3625, 0.0968, 0.2204], ["Dy", 0.1742, 0.8182, 0.0412], ["O", 0.2249, 0.5472, 0.3549], ["Dy", 0.3817, 0.0627, 0.5227], ["O", 0.7275, 0.8993, 0.6814], ["O", 0.009, 0.2836, 0.7443], ["Dy", 0.9555, 0.0694, 0.9874], ["Dy", 0.1009, 0.1314, 0.6615], ["Dy", 0.6535, 0.557, 0.5313], ["O", 0.961, 0.7794, 0.4023], ["Dy", 0.3114, 0.5797, 0.5458], ["O", 0.9507, 0.2897, 0.4795], ["O", 0.4838, 0.9556, 0.645], ["O", 0.7723, 0.9674, 0.3656], ["O", 0.2643, 0.2215, 0.7642], ["O", 0.3878, 0.7766, 0.3061], ["O", 0.0313, 0.0509, 0.3514], ["O", 0.5031, 0.1308, 0.8611], ["O", 0.5326, 0.4912, 0.1846], ["O", 0.7476, 0.1679, 0.607], ["O", 0.2923, 0.4555, 0.101], ["O", 0.2635, 0.9929, 0.3675], ["O", 0.8976, 0.7414, 0.6639], ["O", 0.1488, 0.8168, 0.2648], ["O", 0.1706, 0.7302, 0.5686], ["O", 0.2116, 0.2127, 0.2807], ["Dy", 0.5632, 0.8385, 0.3378], ["O", 0.6159, 0.2199, 0.0515], ["Dy", 0.9363, 0.9187, 0.2507], ["Dy", 0.7442, 0.338, 0.973], ["Dy", 0.8196, 0.6053, 0.7998], ["O", 0.3494, 0.6746, 0.0458], ["O", 0.2282, 0.5706, 0.8826], ["Dy", 0.8632, 0.3998, 0.3202], ["Dy", 0.8121, 0.8427, 0.5187], ["O", 0.9625, 0.985, 0.584], ["O", 0.6604, 0.3656, 0.5261], ["O", 0.8939, 0.6639, 0.1396], ["O", 0.1222, 0.6285, 0.0815], ["O", 0.6849, 0.5342, 0.947], ["O", 0.3588, 0.4624, 0.7045], ["O", 0.8453, 0.7589, 0.9242], ["Dy", 0.7155, 0.8968, 0.0], ["Dy", 0.2502, 0.8347, 0.7317], ["O", 0.9864, 0.8689, 0.0636], ["O", 0.3099, 0.8985, 0.9067], ["Dy", 0.2656, 0.0879, 0.9124], ["O", 0.5726, 0.8216, 0.8878], ["Dy", 0.5671, 0.7914, 0.6944], ["O", 0.3097, 0.9276, 0.1423], ["Dy", 0.0105, 0.6092, 0.5751], ["Dy", 0.6981, 0.5908, 0.1416], ["Dy", 0.1281, 0.3671, 0.412], ["Be", 0.5465, 0.1217, 0.9905], ["O", 0.074, 0.0216, 0.8256], ["O", 0.811, 0.0176, 0.1287], ["O", 0.6397, 0.7515, 0.4995], ["O", 0.7151, 0.5246, 0.3389], ["Be", 0.6192, 0.4747, 0.8325], ["Dy", 0.5741, 0.3807, 0.3473], ["O", 0.2265, 0.978, 0.6129], ["Dy", 0.9762, 0.4929, 0.0468], ["Dy", 0.1183, 0.892, 0.4666], ["O", 0.6211, 0.779, 0.1577]]}, "run_times": ["r²SCAN and HSE06 on the channel's crystal in our DFT code (8 atoms): 8 s on 16 vCPUs (Intel Xeon).", "melt, quench and vibrations of the glass with PET-MAD, 6 runs (108 atoms): 1,762 to 3,429 s each on 4 vCPUs (AMD EPYC).", "r²SCAN relaxation of the glass in our DFT code, 6 runs (108 atoms): 103 to 550 s each on 16 vCPUs (AMD EPYC, Intel Xeon).", "levels of the glass in our DFT code, once with HSE06 and twice with dielectric-dependent PBE0, 6 runs (108 atoms): 233 to 528 s each on 16 vCPUs (AMD EPYC, Intel Xeon).", "melt and quench of the insulator on the channel with PET-MAD, 10 runs (276 atoms): 1,282 to 4,456 s each on 16 vCPUs (AMD EPYC).", "r²SCAN relaxation of the stack in our DFT code, 10 runs (372 atoms): 182 to 696 s each on 16 vCPUs (AMD EPYC, Intel Xeon)."]}